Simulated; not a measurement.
{"formula": "C15H15O2RuS", "space_group": "P-1", "property": "electric field gradients and quadrupole couplings", "method": {"name": "r²SCAN+rVV10", "program": "dft", "known_error": "In our tests on 74 crystals, 83 quadrupole couplings of various elements lay typically 10% from the measured ones, and within 25% four times in five, though small ones can be far off."}, "notes": ["The gradients are for atoms at rest. Vzz is the tensor's principal value of largest size. A coupling is the size of eQVzz/h, for the isotope's tabulated quadrupole moment Q (Stone, IAEA, INDC(NDS)-0833, 2021). A site's number counts its element's sites in the structure's order.", "Our tests had no ²H. Where water or a CH₃, NH₃ or NH₄ group turns, a measured coupling is an average, and can be far smaller.", "The remaining notes are on the crystal's structure and ground state.", "In a crystal of molecules, the gap in r²SCAN+rVV10 was typically 35 to 45% narrower than by G₀W₀ in our tests."], "caution": "Some of these results are doubtful; see the notes after them.", "values": {"sites": {"Ru": {"Vzz_1e21_V_per_m2": 11.4, "asymmetry": 0.88, "isotope": "101Ru", "quadrupole_coupling_size_MHz": 127, "highest_NQR_line_MHz": 34.3}, "H1": {"Vzz_1e21_V_per_m2": 2.76, "asymmetry": 0.03, "isotope": "2H", "quadrupole_coupling_size_MHz": 0.191, "highest_NQR_line_MHz": 0.144}, "H2": {"Vzz_1e21_V_per_m2": 2.82, "asymmetry": 0.03, "isotope": "2H", "quadrupole_coupling_size_MHz": 0.195, "highest_NQR_line_MHz": 0.148}, "H3": {"Vzz_1e21_V_per_m2": 2.76, "asymmetry": 0.03, "isotope": "2H", "quadrupole_coupling_size_MHz": 0.191, "highest_NQR_line_MHz": 0.144}, "H4": {"Vzz_1e21_V_per_m2": 2.78, "asymmetry": 0.04, "isotope": "2H", "quadrupole_coupling_size_MHz": 0.192, "highest_NQR_line_MHz": 0.146}, "H5": {"Vzz_1e21_V_per_m2": 2.76, "asymmetry": 0.03, "isotope": "2H", "quadrupole_coupling_size_MHz": 0.191, "highest_NQR_line_MHz": 0.144}, "H6": {"Vzz_1e21_V_per_m2": 2.91, "asymmetry": 0.06, "isotope": "2H", "quadrupole_coupling_size_MHz": 0.201, "highest_NQR_line_MHz": 0.154}, "H7": {"Vzz_1e21_V_per_m2": 2.82, "asymmetry": 0.03, "isotope": "2H", "quadrupole_coupling_size_MHz": 0.195, "highest_NQR_line_MHz": 0.148}, "H8": {"Vzz_1e21_V_per_m2": 2.79, "asymmetry": 0.03, "isotope": "2H", "quadrupole_coupling_size_MHz": 0.193, "highest_NQR_line_MHz": 0.146}, "H9": {"Vzz_1e21_V_per_m2": 2.72, "asymmetry": 0.03, "isotope": "2H", "quadrupole_coupling_size_MHz": 0.188, "highest_NQR_line_MHz": 0.143}, "H10": {"Vzz_1e21_V_per_m2": 2.81, "asymmetry": 0.03, "isotope": "2H", "quadrupole_coupling_size_MHz": 0.194, "highest_NQR_line_MHz": 0.147}, "H11": {"Vzz_1e21_V_per_m2": 2.82, "asymmetry": 0.04, "isotope": "2H", "quadrupole_coupling_size_MHz": 0.195, "highest_NQR_line_MHz": 0.148}, "H12": {"Vzz_1e21_V_per_m2": 2.79, "asymmetry": 0.03, "isotope": "2H", "quadrupole_coupling_size_MHz": 0.193, "highest_NQR_line_MHz": 0.146}, "H13": {"Vzz_1e21_V_per_m2": 2.8, "asymmetry": 0.04, "isotope": "2H", "quadrupole_coupling_size_MHz": 0.194, "highest_NQR_line_MHz": 0.147}, "H14": {"Vzz_1e21_V_per_m2": 3.0, "asymmetry": 0.08, "isotope": "2H", "quadrupole_coupling_size_MHz": 0.208, "highest_NQR_line_MHz": 0.16}, "H15": {"Vzz_1e21_V_per_m2": 2.92, "asymmetry": 0.05, "isotope": "2H", "quadrupole_coupling_size_MHz": 0.202, "highest_NQR_line_MHz": 0.154}, "C1": {"Vzz_1e21_V_per_m2": 0.9, "asymmetry": 0.36}, "C2": {"Vzz_1e21_V_per_m2": 2.53, "asymmetry": 0.05}, "C3": {"Vzz_1e21_V_per_m2": 2.8, "asymmetry": 0.18}, "C4": {"Vzz_1e21_V_per_m2": 2.24, "asymmetry": 0.06}, "C5": {"Vzz_1e21_V_per_m2": -5.91, "asymmetry": 0.12}, "C6": {"Vzz_1e21_V_per_m2": 0.98, "asymmetry": 0.19}, "C7": {"Vzz_1e21_V_per_m2": 1.59, "asymmetry": 0.11}, "C8": {"Vzz_1e21_V_per_m2": 4.4, "asymmetry": 0.95}, "C9": {"Vzz_1e21_V_per_m2": 2.7, "asymmetry": 0.11}, "C10": {"Vzz_1e21_V_per_m2": -1.83, "asymmetry": 0.86}, "C11": {"Vzz_1e21_V_per_m2": 0.85, "asymmetry": 0.4}, "C12": {"Vzz_1e21_V_per_m2": 2.22, "asymmetry": 0.2}, "C13": {"Vzz_1e21_V_per_m2": 1.01, "asymmetry": 0.33}, "C14": {"Vzz_1e21_V_per_m2": 2.37, "asymmetry": 0.21}, "C15": {"Vzz_1e21_V_per_m2": -2.25, "asymmetry": 0.38}, "O1": {"Vzz_1e21_V_per_m2": -1.22, "asymmetry": 0.69, "Vzz_axis": "at 88° to its shortest bond (to C)", "isotope": "17O", "quadrupole_coupling_size_MHz": 0.754, "highest_NQR_line_MHz": 0.21}, "O2": {"Vzz_1e21_V_per_m2": -7.33, "asymmetry": 0.29, "Vzz_axis": "at 90° to its shortest bond (to C)", "isotope": "17O", "quadrupole_coupling_size_MHz": 4.54, "highest_NQR_line_MHz": 1.34}, "S": {"Vzz_1e21_V_per_m2": 15.9, "asymmetry": 0.53, "isotope": "33S", "quadrupole_coupling_size_MHz": 26.8, "highest_NQR_line_MHz": 14.0}}}, "structure": {"cell": {"a": 8.255, "b": 8.619, "c": 9.809, "alpha": 81.11, "beta": 74.81, "gamma": 83.4}, "sites": [["Ru", "2i", 0.0169, 0.095, 0.3724], ["H", "2i", 0.0685, 0.7402, 0.1008], ["H", "2i", 0.0598, 0.4552, 0.1378], ["H", "2i", 0.1021, 0.7182, 0.2729], ["H", "2i", 0.1035, 0.2855, 0.7478], ["H", "2i", 0.1423, 0.3797, -0.0264], ["H", "2i", 0.2075, 0.5601, 0.5973], ["H", "2i", 0.2564, 0.344, 0.1051], ["H", "2i", 0.3037, 0.9394, 0.9829], ["H", "2i", 0.3538, 0.9223, 0.1488], ["H", "2i", 0.3264, 0.1256, 0.5998], ["H", "2i", 0.3702, 0.1036, 0.0355], ["H", "2i", 0.3877, 0.0688, 0.7596], ["H", "2i", 0.4243, 0.9354, 0.6335], ["H", "2i", 0.3884, 0.5966, 0.193], ["H", "2i", 0.4614, 0.3495, 0.6159], ["C", "2i", 0.0145, 0.7702, 0.2088], ["C", "2i", 0.0116, 0.055, 0.7963], ["C", "2i", 0.0429, 0.2079, 0.1492], ["C", "2i", 0.1175, 0.0505, 0.1404], ["C", "2i", 0.114, 0.2526, 0.4242], ["C", "2i", 0.1299, 0.3547, 0.0885], ["C", "2i", 0.1356, 0.8007, 0.7848], ["C", "2i", 0.1689, 0.9181, 0.4459], ["C", "2i", 0.1676, 0.9642, 0.7509], ["C", "2i", 0.2619, 0.6677, 0.7629], ["C", "2i", 0.2959, 0.0018, 0.0737], ["C", "2i", 0.2843, 0.5565, 0.672], ["C", "2i", 0.3349, 0.0266, 0.6821], ["C", "2i", 0.4206, 0.4431, 0.6819], ["C", "2i", 0.5019, 0.4683, 0.7803], ["O", "2i", 0.1745, 0.3572, 0.4474], ["O", "2i", 0.3009, 0.8507, 0.4012], ["S", "2i", 0.4122, 0.6309, 0.861]], "relaxed_in": "r²SCAN+rVV10", "starting_structure": "a measured one from the Crystallography Open Database"}, "ground_state": {"method": "r²SCAN+rVV10", "program": "dft", "energy_above_hull_meV_per_atom": 181, "magnetic_order": "none"}, "notes_on_the_results": {"notes": ["By Löwdin's projections, O1's p orbital along the axis of Vzz holds 1.53 electrons, and the two across it 1.53 each on average; O2's p orbital along the axis of Vzz holds 1.64 electrons, and the two across it 1.50 each on average. These counts move charge from anions to cations, so they compare only between sites with like neighbours, and to about 0.03 electron. In our tests an imbalance of under 0.2 electron followed the gradient poorly.", "Where the asymmetry is near 1, Vzz's sign and axis say little.", "The remaining notes are on the crystal's structure and ground state.", "Its volume ends 6% smaller than in the measured structure from which it began. The calculation leaves out thermal and zero-point expansion."]}, "run_times": {"this_property": ["r²SCAN+rVV10 single point with electric field gradients (68 atoms, 72 k-points): 39 s on 16 vCPUs (Intel Xeon).", "r²SCAN+rVV10 single point (68 atoms, 72 k-points): 47 s on 16 vCPUs (AMD EPYC).", "Together these used 23 vCPU-minutes."]}}